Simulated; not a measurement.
{"material": "amorphous Be₀.₉Si₀.₁O₁.₁ on GaN", "family": "amorphous insulators on GaN and silicon carbide", "design": {"channel": "GaN", "host": "Be", "guest": "Si", "share": 0.1, "nitrogen": 0}, "what": "one periodic stack of amorphous Be₀.₉Si₀.₁O₁.₁ and GaN(0001), with two interfaces", "formula": "Be66Ga120H18N120O89Si7", "method": "Quenched from the melt with the learned potential PET-MAD, and partly relaxed in r²SCAN with the channel's inner planes held. The barriers use this stack's line-up, HSE06 edges for the channel, and dielectric-dependent PBE0 edges for the vibrating glass. The channel is two mirrored halves, whose backs are capped with hydrogen and face each other across a gap.", "check_against_measurements": {"summary": "Barriers for holes were compared with 18 photoemission values from three groups, mostly of simple oxides on GaN. A change of insulator within one group's values was 0.63 eV off, against 1.03 eV for predicting no change, but among the metal oxides alone it was hardly better than predicting no change. Barriers for electrons failed the same check (1.6 eV off, no better than no change), and oxynitrides, the interface's own dipole and the other properties are unchecked.", "properties": {"barrier for holes": {"bar": "missed, with an error in a change of 0.63 eV, where 0.5 was allowed and predicting no change gives 1.03", "least_change_taken_as_resolved": "0.65 eV"}}, "failed": {"barrier for electrons": "an error in a change of 1.63 eV, against a bar of 0.50 and 1.60 for predicting no change"}}, "known_limit": "Against 12 measured cases on GaN and SiC, ten of this method's conduction edges were within about 0.8 eV, as often high as low. MgO's was about 3 eV too low, and that of an oxide of Al and Ti 1.5 eV too high. So a change in the barrier for electrons between insulators was no better than predicting none.", "caveats": ["By our own rule, a cell is partly crystallised if its cations' strongest Bragg peak is over half a perfect crystal's. Glassy ones have 0.15 to 0.4 of it, and some lie between.", "The hybrid's gaps of these glasses can miss those of real films by about 2 eV either way. Silica's is 9.9 eV against a measured 8.9 (Afanas'ev and Stesmans, 2000), and MgO's barriers on GaN are 2.3 eV for holes and 0.1 for electrons, against a measured 1.2 and 2.8 (Supardan and colleagues, 2019)."], "quench_ps": 14.7, "partly_crystallised": false, "strongest_bragg_peak_of_the_cations": 0.159, "barriers_ev": {"electrons": 3.251, "holes": 2.079}, "r2scan_gap_at_one_k_point_ev": 2.402, "largest_force_left_ev_angstrom": 0.328, "structure_from_learned_potential": {"lattice_angstrom": [[9.567, 5.524, 0.0], [-9.567, 5.524, 0.0], [0.0, 0.0, 45.53]], "sites_fractional": [["Ga", 0.0007, 0.491, 0.6136], ["Ga", 0.1714, 0.84, 0.6172], ["Ga", 0.9877, 0.9855, 0.6165], ["Ga", 0.1744, 0.3256, 0.6135], ["Ga", 0.3328, 0.6573, 0.6183], ["Ga", 0.34, 0.1647, 0.6164], ["Ga", 0.5049, 0.4963, 0.6145], ["Ga", 0.6609, 0.8218, 0.6168], ["Ga", 0.5101, 0.9949, 0.616], ["Ga", 0.6705, 0.3269, 0.6138], ["Ga", 0.8451, 0.6648, 0.6155], ["Ga", 0.8386, 0.1634, 0.6155], ["N", 0.1693, 0.6666, 0.6044], ["N", 0.3442, 0.0002, 0.603], ["N", 0.1647, 0.1515, 0.6024], ["N", 0.3372, 0.4959, 0.6012], ["N", 0.4963, 0.8232, 0.6023], ["N", 0.5054, 0.3303, 0.601], ["N", 0.6751, 0.6637, 0.6026], ["N", 0.8259, 0.9914, 0.6021], ["N", 0.6732, 0.1631, 0.6011], ["N", 0.8345, 0.4948, 0.601], ["N", 0.0043, 0.8314, 0.6004], ["N", 0.0072, 0.3284, 0.6007], ["Ga", 0.1679, 0.6678, 0.5601], ["Ga", 0.3348, 0.0001, 0.5597], ["Ga", 0.1661, 0.1635, 0.5594], ["Ga", 0.3337, 0.5002, 0.5588], ["Ga", 0.4994, 0.8318, 0.5594], ["Ga", 0.5004, 0.3329, 0.5586], ["Ga", 0.6685, 0.6669, 0.5594], ["Ga", 0.8324, 0.9987, 0.5593], ["Ga", 0.6675, 0.1659, 0.5587], ["Ga", 0.8331, 0.4998, 0.5585], ["Ga", 0.0008, 0.8335, 0.5587], ["Ga", 0.0006, 0.3324, 0.5584], ["N", 0.0, 0.5, 0.5451], ["N", 0.1667, 0.8333, 0.5451], ["N", 0.0, 0.0, 0.5451], ["N", 0.1667, 0.3333, 0.5451], ["N", 0.3333, 0.6667, 0.5451], ["N", 0.3333, 0.1667, 0.5451], ["N", 0.5, 0.5, 0.5451], ["N", 0.6667, 0.8333, 0.5451], ["N", 0.5, 0.0, 0.5451], ["N", 0.6667, 0.3333, 0.5451], ["N", 0.8333, 0.6667, 0.5451], ["N", 0.8333, 0.1667, 0.5451], ["Ga", 0.0, 0.5, 0.5022], ["Ga", 0.1667, 0.8333, 0.5022], ["Ga", 0.0, 0.0, 0.5022], ["Ga", 0.1667, 0.3333, 0.5022], ["Ga", 0.3333, 0.6667, 0.5022], ["Ga", 0.3333, 0.1667, 0.5022], ["Ga", 0.5, 0.5, 0.5022], ["Ga", 0.6667, 0.8333, 0.5022], ["Ga", 0.5, 0.0, 0.5022], ["Ga", 0.6667, 0.3333, 0.5022], ["Ga", 0.8333, 0.6667, 0.5022], ["Ga", 0.8333, 0.1667, 0.5022], ["N", 0.1667, 0.6667, 0.4881], ["N", 0.3333, 1.0, 0.4881], ["N", 0.1667, 0.1667, 0.4881], ["N", 0.3333, 0.5, 0.4881], ["N", 0.5, 0.8333, 0.4881], ["N", 0.5, 0.3333, 0.4881], ["N", 0.6667, 0.6667, 0.4881], ["N", 0.8333, 1.0, 0.4881], ["N", 0.6667, 0.1667, 0.4881], ["N", 0.8333, 0.5, 0.4881], ["N", 0.0, 0.8333, 0.4881], ["N", 1.0, 0.3333, 0.4881], ["Ga", 0.1667, 0.6667, 0.4451], ["Ga", 0.3333, 1.0, 0.4451], ["Ga", 0.1667, 0.1667, 0.4451], ["Ga", 0.3333, 0.5, 0.4451], ["Ga", 0.5, 0.8333, 0.4451], ["Ga", 0.5, 0.3333, 0.4451], ["Ga", 0.6667, 0.6667, 0.4451], ["Ga", 0.8333, 1.0, 0.4451], ["Ga", 0.6667, 0.1667, 0.4451], ["Ga", 0.8333, 0.5, 0.4451], ["Ga", 0.0, 0.8333, 0.4451], ["Ga", 1.0, 0.3333, 0.4451], ["N", 0.0, 0.5, 0.4311], ["N", 0.1667, 0.8333, 0.4311], ["N", 0.0, 0.0, 0.4311], ["N", 0.1667, 0.3333, 0.4311], ["N", 0.3333, 0.6667, 0.4311], ["N", 0.3333, 0.1667, 0.4311], ["N", 0.5, 0.5, 0.4311], ["N", 0.6667, 0.8333, 0.4311], ["N", 0.5, 0.0, 0.4311], ["N", 0.6667, 0.3333, 0.4311], ["N", 0.8333, 0.6667, 0.4311], ["N", 0.8333, 0.1667, 0.4311], ["Ga", 0.0, 0.5, 0.3881], ["Ga", 0.1667, 0.8333, 0.3881], ["Ga", 0.0, 0.0, 0.3881], ["Ga", 0.1667, 0.3333, 0.3881], ["Ga", 0.3333, 0.6667, 0.3881], ["Ga", 0.3333, 0.1667, 0.3881], ["Ga", 0.5, 0.5, 0.3881], ["Ga", 0.6667, 0.8333, 0.3881], ["Ga", 0.5, 0.0, 0.3881], ["Ga", 0.6667, 0.3333, 0.3881], ["Ga", 0.8333, 0.6667, 0.3881], ["Ga", 0.8333, 0.1667, 0.3881], ["N", 0.1667, 0.6667, 0.374], ["N", 0.3333, 1.0, 0.374], ["N", 0.1667, 0.1667, 0.374], ["N", 0.3333, 0.5, 0.374], ["N", 0.5, 0.8333, 0.374], ["N", 0.5, 0.3333, 0.374], ["N", 0.6667, 0.6667, 0.374], ["N", 0.8333, 1.0, 0.374], ["N", 0.6667, 0.1667, 0.374], ["N", 0.8333, 0.5, 0.374], ["N", 0.0, 0.8333, 0.374], ["N", 1.0, 0.3333, 0.374], ["H", 0.3333, 1.0, 0.3516], ["H", 0.1667, 0.1667, 0.3516], ["H", 0.3333, 0.5, 0.3516], ["H", 0.5, 0.8333, 0.3516], ["H", 0.6667, 0.6667, 0.3516], ["H", 0.6667, 0.1667, 0.3516], ["H", 0.8333, 0.5, 0.3516], ["H", 0.0, 0.8333, 0.3516], ["H", 1.0, 0.3333, 0.3516], ["Ga", 0.9958, 0.4997, 0.9998], ["Ga", 0.1694, 0.8368, 0.003], ["Ga", 0.9899, 0.9839, 0.0011], ["Ga", 0.1635, 0.3335, 0.9998], ["Ga", 0.3378, 0.6738, 0.0005], ["Ga", 0.3366, 0.1678, 0.9994], ["Ga", 0.4889, 0.502, 0.9958], ["Ga", 0.6638, 0.8436, 0.9973], ["Ga", 0.4967, 0.001, 0.9996], ["Ga", 0.6653, 0.3367, 0.001], ["Ga", 0.8399, 0.6906, 0.0], ["Ga", 0.8324, 0.166, 0.0012], ["N", 0.1652, 0.6648, 0.0133], ["N", 0.3359, 0.0054, 0.0154], ["N", 0.1627, 0.1616, 0.0112], ["N", 0.328, 0.5005, 0.0142], ["N", 0.5011, 0.8394, 0.0155], ["N", 0.4982, 0.3404, 0.013], ["N", 0.6605, 0.6707, 0.0105], ["N", 0.8329, 0.9997, 0.0145], ["N", 0.6655, 0.1681, 0.0138], ["N", 0.8325, 0.5114, 0.0121], ["N", 0.0068, 0.8339, 0.0187], ["N", 0.998, 0.3346, 0.0149], ["Ga", 0.1666, 0.6658, 0.0568], ["Ga", 0.3344, 0.0012, 0.0575], ["Ga", 0.1661, 0.1656, 0.056], ["Ga", 0.3332, 0.5001, 0.0567], ["Ga", 0.5009, 0.8345, 0.0572], ["Ga", 0.4996, 0.3351, 0.0563], ["Ga", 0.6647, 0.667, 0.0554], ["Ga", 0.8327, 0.9993, 0.057], ["Ga", 0.6661, 0.166, 0.0569], ["Ga", 0.8339, 0.5024, 0.0563], ["Ga", 0.0007, 0.8331, 0.0594], ["Ga", 0.0001, 0.3336, 0.0572], ["N", 0.0, 0.5, 0.0711], ["N", 0.1667, 0.8333, 0.0711], ["N", 0.0, 0.0, 0.0711], ["N", 0.1667, 0.3333, 0.0711], ["N", 0.3333, 0.6667, 0.0711], ["N", 0.3333, 0.1667, 0.0711], ["N", 0.5, 0.5, 0.0711], ["N", 0.6667, 0.8333, 0.0711], ["N", 0.5, 0.0, 0.0711], ["N", 0.6667, 0.3333, 0.0711], ["N", 0.8333, 0.6667, 0.0711], ["N", 0.8333, 0.1667, 0.0711], ["Ga", 0.0, 0.5, 0.1141], ["Ga", 0.1667, 0.8333, 0.1141], ["Ga", 0.0, 0.0, 0.1141], ["Ga", 0.1667, 0.3333, 0.1141], ["Ga", 0.3333, 0.6667, 0.1141], ["Ga", 0.3333, 0.1667, 0.1141], ["Ga", 0.5, 0.5, 0.1141], ["Ga", 0.6667, 0.8333, 0.1141], ["Ga", 0.5, 0.0, 0.1141], ["Ga", 0.6667, 0.3333, 0.1141], ["Ga", 0.8333, 0.6667, 0.1141], ["Ga", 0.8333, 0.1667, 0.1141], ["N", 0.1667, 0.6667, 0.1281], ["N", 0.3333, 1.0, 0.1281], ["N", 0.1667, 0.1667, 0.1281], ["N", 0.3333, 0.5, 0.1281], ["N", 0.5, 0.8333, 0.1281], ["N", 0.5, 0.3333, 0.1281], ["N", 0.6667, 0.6667, 0.1281], ["N", 0.8333, 1.0, 0.1281], ["N", 0.6667, 0.1667, 0.1281], ["N", 0.8333, 0.5, 0.1281], ["N", 0.0, 0.8333, 0.1281], ["N", 1.0, 0.3333, 0.1281], ["Ga", 0.1667, 0.6667, 0.1711], ["Ga", 0.3333, 1.0, 0.1711], ["Ga", 0.1667, 0.1667, 0.1711], ["Ga", 0.3333, 0.5, 0.1711], ["Ga", 0.5, 0.8333, 0.1711], ["Ga", 0.5, 0.3333, 0.1711], ["Ga", 0.6667, 0.6667, 0.1711], ["Ga", 0.8333, 1.0, 0.1711], ["Ga", 0.6667, 0.1667, 0.1711], ["Ga", 0.8333, 0.5, 0.1711], ["Ga", 0.0, 0.8333, 0.1711], ["Ga", 1.0, 0.3333, 0.1711], ["N", 0.0, 0.5, 0.1852], ["N", 0.1667, 0.8333, 0.1852], ["N", 0.0, 0.0, 0.1852], ["N", 0.1667, 0.3333, 0.1852], ["N", 0.3333, 0.6667, 0.1852], ["N", 0.3333, 0.1667, 0.1852], ["N", 0.5, 0.5, 0.1852], ["N", 0.6667, 0.8333, 0.1852], ["N", 0.5, 0.0, 0.1852], ["N", 0.6667, 0.3333, 0.1852], ["N", 0.8333, 0.6667, 0.1852], ["N", 0.8333, 0.1667, 0.1852], ["Ga", 0.0, 0.5, 0.2282], ["Ga", 0.1667, 0.8333, 0.2282], ["Ga", 0.0, 0.0, 0.2282], ["Ga", 0.1667, 0.3333, 0.2282], ["Ga", 0.3333, 0.6667, 0.2282], ["Ga", 0.3333, 0.1667, 0.2282], ["Ga", 0.5, 0.5, 0.2282], ["Ga", 0.6667, 0.8333, 0.2282], ["Ga", 0.5, 0.0, 0.2282], ["Ga", 0.6667, 0.3333, 0.2282], ["Ga", 0.8333, 0.6667, 0.2282], ["Ga", 0.8333, 0.1667, 0.2282], ["N", 0.1667, 0.6667, 0.2422], ["N", 0.3333, 1.0, 0.2422], ["N", 0.1667, 0.1667, 0.2422], ["N", 0.3333, 0.5, 0.2422], ["N", 0.5, 0.8333, 0.2422], ["N", 0.5, 0.3333, 0.2422], ["N", 0.6667, 0.6667, 0.2422], ["N", 0.8333, 1.0, 0.2422], ["N", 0.6667, 0.1667, 0.2422], ["N", 0.8333, 0.5, 0.2422], ["N", 0.0, 0.8333, 0.2422], ["N", 1.0, 0.3333, 0.2422], ["H", 0.3333, 1.0, 0.2646], ["H", 0.1667, 0.1667, 0.2646], ["H", 0.3333, 0.5, 0.2646], ["H", 0.5, 0.8333, 0.2646], ["H", 0.6667, 0.6667, 0.2646], ["H", 0.6667, 0.1667, 0.2646], ["H", 0.8333, 0.5, 0.2646], ["H", 0.0, 0.8333, 0.2646], ["H", 1.0, 0.3333, 0.2646], ["O", 0.0184, 0.0266, 0.734], ["O", 0.291, 0.6765, 0.8752], ["Be", 0.0376, 0.262, 0.6663], ["Be", 0.7075, 0.0082, 0.7683], ["Be", 0.0783, 0.3613, 0.7202], ["Be", 0.8463, 0.0833, 0.8806], ["O", 0.4229, 0.174, 0.7386], ["O", 0.4121, 0.1724, 0.8567], ["O", 0.5647, 0.3914, 0.7004], ["O", 0.2311, 0.1732, 0.7013], ["Be", 0.234, 0.6057, 0.6826], ["Be", 0.2529, 0.3257, 0.8332], ["O", 0.9131, 0.9102, 0.6544], ["Be", 0.4789, 0.6163, 0.6685], ["O", 0.5736, 0.1419, 0.7024], ["O", 0.7106, 0.3244, 0.7449], ["Be", 0.7771, 0.0396, 0.9435], ["O", 0.8724, 0.5239, 0.6942], ["O", 0.9984, 0.0706, 0.7865], ["Be", 0.2049, 0.5926, 0.9037], ["Be", 0.5002, 0.8191, 0.7455], ["Si", 0.6081, 0.6393, 0.8718], ["O", 0.3731, 0.1808, 0.9585], ["Be", 0.4149, 0.4538, 0.7957], ["Be", 0.8644, 0.1003, 0.6847], ["Be", 0.507, 0.3648, 0.668], ["O", 0.2765, 0.5268, 0.9202], ["O", 0.9685, 0.4606, 0.6533], ["Be", 0.7098, 0.9744, 0.822], ["O", 0.166, 0.8584, 0.9633], ["O", 0.1457, 0.0209, 0.8776], ["Si", 0.4619, 0.9837, 0.716], ["Be", 0.51, 0.0049, 0.7853], ["O", 0.3192, 0.6792, 0.8186], ["Be", 0.0097, 0.851, 0.6642], ["O", 0.9457, 0.3714, 0.7247], ["Be", 0.0513, 0.9899, 0.7667], ["O", 0.0064, 0.1877, 0.8763], ["O", 0.6496, 0.0309, 0.7983], ["O", 0.7799, 0.0276, 0.9105], ["O", 0.297, 0.2937, 0.9165], ["O", 0.0108, 0.8142, 0.699], ["O", 0.0118, 0.2094, 0.6978], ["Be", 0.4429, 0.2554, 0.8272], ["Be", 0.8111, 0.4248, 0.947], ["O", 0.3405, 0.621, 0.658], ["O", 0.3056, 0.9603, 0.7068], ["O", 0.29, 0.948, 0.9122], ["O", 0.735, 0.6614, 0.8488], ["Be", 0.6498, 0.8795, 0.9061], ["Be", 0.7861, 0.329, 0.8658], ["Be", 0.665, 0.5804, 0.7765], ["O", 0.6392, 0.849, 0.7602], ["O", 0.977, 0.6544, 0.851], ["O", 0.5004, 0.8547, 0.912], ["Be", 0.3106, 0.9365, 0.9463], ["Be", 0.1038, 0.1675, 0.718], ["O", 0.5682, 0.0122, 0.6551], ["O", 0.6542, 0.1875, 0.872], ["Be", 0.2634, 0.3936, 0.9359], ["O", 0.1767, 0.2941, 0.6535], ["O", 0.2693, 0.4596, 0.7905], ["O", 0.5099, 0.4976, 0.655], ["O", 0.5649, 0.5007, 0.8918], ["O", 0.6773, 0.3074, 0.6558], ["O", 0.2125, 0.5026, 0.7083], ["Be", 0.2566, 0.1706, 0.9375], ["Be", 0.8254, 0.4083, 0.669], ["O", 0.387, 0.7163, 0.9617], ["Be", 0.2278, 0.907, 0.7978], ["O", 0.9527, 0.4425, 0.9601], ["O", 0.5374, 0.2863, 0.9098], ["O", 0.4038, 0.3708, 0.8248], ["O", 0.4733, 0.201, 0.7977], ["Be", 0.0472, 0.3319, 0.8626], ["Si", 0.6089, 0.5521, 0.7117], ["O", 0.884, 0.1817, 0.6547], ["Be", 0.5286, 0.2054, 0.8796], ["O", 0.7962, 0.5811, 0.7891], ["O", 0.216, 0.0295, 0.7768], ["Be", 0.0985, 0.127, 0.8671], ["Be", 0.3085, 0.1033, 0.7137], ["O", 0.7399, 0.6835, 0.694], ["Be", 0.499, 0.8668, 0.9473], ["O", 0.369, 0.6718, 0.7536], ["Be", 0.9693, 0.1387, 0.759], ["O", 0.9464, 0.3893, 0.8608], ["Be", 0.447, 0.3637, 0.9054], ["O", 0.611, 0.7766, 0.6571], ["O", 0.0622, 0.5857, 0.9012], ["Be", 0.0371, 0.0403, 0.8165], ["Be", 0.9907, 0.322, 0.9557], ["Si", 0.9525, 0.6889, 0.7751], ["O", 0.9215, 0.6788, 0.6536], ["O", 0.9379, 0.5781, 0.7498], ["O", 0.7495, 0.9576, 0.6909], ["Be", 0.9642, 0.6329, 0.9146], ["O", 0.8112, 0.519, 0.9225], ["Si", 0.1423, 0.9419, 0.9077], ["Be", 0.7626, 0.8377, 0.6749], ["Be", 0.351, 0.582, 0.7256], ["O", 0.8641, 0.1745, 0.9608], ["O", 0.4812, 0.5855, 0.7074], ["O", 0.9051, 0.8404, 0.9698], ["Be", 0.8705, 0.6666, 0.6884], ["Be", 0.5793, 0.2697, 0.7236], ["O", 0.2068, 0.4266, 0.8503], ["O", 0.6642, 0.3229, 0.9604], ["Si", 0.366, 0.1793, 0.7719], ["Be", 0.812, 0.8024, 0.8305], ["Be", 0.7671, 0.4761, 0.7554], ["Be", 0.5968, 0.9018, 0.6774], ["O", 0.0079, 0.7911, 0.9164], ["Be", 0.056, 0.7959, 0.8328], ["O", 0.4562, 0.9787, 0.9596], ["Be", 0.6062, 0.1532, 0.6693], ["O", 0.7494, 0.034, 0.8531], ["O", 0.7445, 0.4429, 0.8684], ["O", 0.1663, 0.9064, 0.6545], ["O", 0.6738, 0.7726, 0.8918], ["O", 0.9571, 0.8203, 0.7584], ["O", 0.972, 0.8842, 0.8279], ["O", 0.1505, 0.165, 0.835], ["O", 0.4668, 0.9209, 0.8558], ["O", 0.3691, 0.9133, 0.7976], ["O", 0.4824, 0.8564, 0.704], ["O", 0.3496, 0.3168, 0.7694], ["Be", 0.1818, 0.8428, 0.686], ["Be", 0.4154, 0.8315, 0.8841], ["Be", 0.6261, 0.7631, 0.7879], ["Be", 0.0042, 0.5497, 0.8689], ["O", 0.222, 0.9049, 0.8367], ["Be", 0.0321, 0.8674, 0.9504], ["O", 0.137, 0.3336, 0.9592], ["Be", 0.9395, 0.5018, 0.7221], ["O", 0.0822, 0.7533, 0.797], ["Be", 0.6179, 0.0459, 0.8597], ["Be", 0.5238, 0.2475, 0.9439], ["O", 0.7199, 0.8453, 0.8138], ["Be", 0.2262, 0.3436, 0.7683], ["Be", 0.2672, 0.0381, 0.8552], ["Be", 0.0082, 0.6026, 0.6688], ["O", 0.5017, 0.9755, 0.75], ["Be", 0.8195, 0.2665, 0.743], ["Be", 0.8184, 0.5842, 0.853], ["O", 0.8283, 0.1385, 0.7538], ["Si", 0.3228, 0.598, 0.8483], ["O", 0.4762, 0.6191, 0.8527], ["Be", 0.9786, 0.8768, 0.7262], ["O", 0.1115, 0.2777, 0.7456], ["O", 0.3814, 0.2239, 0.6556], ["O", 0.4308, 0.4963, 0.9569], ["O", 0.1563, 0.6904, 0.6813], ["Be", 0.6835, 0.4514, 0.8996], ["Be", 0.2566, 0.2302, 0.6702], ["O", 0.5513, 0.5997, 0.7885], ["Be", 0.3545, 0.8656, 0.83], ["O", 0.6684, 0.5433, 0.744], ["Be", 0.3886, 0.6016, 0.9442], ["Be", 0.316, 0.6155, 0.7862], ["O", 0.6579, 0.9085, 0.9598], ["O", 0.1179, 0.0297, 0.9343]]}, "structure_after_r2scan": {"lattice_angstrom": [[9.567, 5.524, 0.0], [-9.567, 5.524, 0.0], [0.0, 0.0, 45.53]], "sites_fractional": [["Ga", 0.0004, 0.4943, 0.6142], ["Ga", 0.171, 0.8441, 0.6171], ["Ga", 0.9871, 0.9887, 0.6168], ["Ga", 0.1729, 0.329, 0.6135], ["Ga", 0.3321, 0.6606, 0.6183], ["Ga", 0.3394, 0.168, 0.6166], ["Ga", 0.5037, 0.4988, 0.615], ["Ga", 0.6607, 0.8252, 0.6173], ["Ga", 0.5099, 0.9982, 0.6168], ["Ga", 0.6702, 0.3294, 0.6145], ["Ga", 0.8439, 0.6671, 0.6153], ["Ga", 0.8383, 0.1663, 0.6162], ["N", 0.1685, 0.6698, 0.6045], ["N", 0.3446, 0.0036, 0.6031], ["N", 0.164, 0.1548, 0.6026], ["N", 0.3368, 0.499, 0.6013], ["N", 0.4965, 0.8268, 0.6026], ["N", 0.506, 0.3339, 0.6012], ["N", 0.6738, 0.6664, 0.6029], ["N", 0.8256, 0.9945, 0.6023], ["N", 0.6729, 0.1656, 0.6015], ["N", 0.8343, 0.4969, 0.6012], ["N", 0.0032, 0.8344, 0.6005], ["N", 0.0057, 0.3312, 0.601], ["Ga", 0.1678, 0.6681, 0.5603], ["Ga", 0.3352, 0.0007, 0.5599], ["Ga", 0.1659, 0.1638, 0.5595], ["Ga", 0.3339, 0.5006, 0.5589], ["Ga", 0.4994, 0.8324, 0.5597], ["Ga", 0.5008, 0.3335, 0.5588], ["Ga", 0.6682, 0.6673, 0.5596], ["Ga", 0.8321, 0.9992, 0.5595], ["Ga", 0.6675, 0.1662, 0.559], ["Ga", 0.8329, 0.4998, 0.5587], ["Ga", 0.0007, 0.834, 0.5587], ["Ga", 0.0004, 0.3327, 0.5587], ["N", 0.0, 0.5, 0.5451], ["N", 0.1667, 0.8333, 0.5451], ["N", 0.0, 0.0, 0.5451], ["N", 0.1667, 0.3333, 0.5451], ["N", 0.3333, 0.6667, 0.5451], ["N", 0.3333, 0.1667, 0.5451], ["N", 0.5, 0.5, 0.5451], ["N", 0.6667, 0.8333, 0.5451], ["N", 0.5, 0.0, 0.5451], ["N", 0.6667, 0.3333, 0.5451], ["N", 0.8333, 0.6667, 0.5451], ["N", 0.8333, 0.1667, 0.5451], ["Ga", 0.0, 0.5, 0.5022], ["Ga", 0.1667, 0.8333, 0.5022], ["Ga", 0.0, 0.0, 0.5022], ["Ga", 0.1667, 0.3333, 0.5022], ["Ga", 0.3333, 0.6667, 0.5022], ["Ga", 0.3333, 0.1667, 0.5022], ["Ga", 0.5, 0.5, 0.5022], ["Ga", 0.6667, 0.8333, 0.5022], ["Ga", 0.5, 0.0, 0.5022], ["Ga", 0.6667, 0.3333, 0.5022], ["Ga", 0.8333, 0.6667, 0.5022], ["Ga", 0.8333, 0.1667, 0.5022], ["N", 0.1667, 0.6667, 0.4881], ["N", 0.3333, 1.0, 0.4881], ["N", 0.1667, 0.1667, 0.4881], ["N", 0.3333, 0.5, 0.4881], ["N", 0.5, 0.8333, 0.4881], ["N", 0.5, 0.3333, 0.4881], ["N", 0.6667, 0.6667, 0.4881], ["N", 0.8333, 1.0, 0.4881], ["N", 0.6667, 0.1667, 0.4881], ["N", 0.8333, 0.5, 0.4881], ["N", 0.0, 0.8333, 0.4881], ["N", 1.0, 0.3333, 0.4881], ["Ga", 0.1667, 0.6667, 0.4451], ["Ga", 0.3333, 1.0, 0.4451], ["Ga", 0.1667, 0.1667, 0.4451], ["Ga", 0.3333, 0.5, 0.4451], ["Ga", 0.5, 0.8333, 0.4451], ["Ga", 0.5, 0.3333, 0.4451], ["Ga", 0.6667, 0.6667, 0.4451], ["Ga", 0.8333, 1.0, 0.4451], ["Ga", 0.6667, 0.1667, 0.4451], ["Ga", 0.8333, 0.5, 0.4451], ["Ga", 0.0, 0.8333, 0.4451], ["Ga", 1.0, 0.3333, 0.4451], ["N", 0.0, 0.5, 0.4311], ["N", 0.1667, 0.8333, 0.4311], ["N", 0.0, 0.0, 0.4311], ["N", 0.1667, 0.3333, 0.4311], ["N", 0.3333, 0.6667, 0.4311], ["N", 0.3333, 0.1667, 0.4311], ["N", 0.5, 0.5, 0.4311], ["N", 0.6667, 0.8333, 0.4311], ["N", 0.5, 0.0, 0.4311], ["N", 0.6667, 0.3333, 0.4311], ["N", 0.8333, 0.6667, 0.4311], ["N", 0.8333, 0.1667, 0.4311], ["Ga", 0.0, 0.5, 0.3881], ["Ga", 0.1667, 0.8333, 0.3881], ["Ga", 0.0, 0.0, 0.3881], ["Ga", 0.1667, 0.3333, 0.3881], ["Ga", 0.3333, 0.6667, 0.3881], ["Ga", 0.3333, 0.1667, 0.3881], ["Ga", 0.5, 0.5, 0.3881], ["Ga", 0.6667, 0.8333, 0.3881], ["Ga", 0.5, 0.0, 0.3881], ["Ga", 0.6667, 0.3333, 0.3881], ["Ga", 0.8333, 0.6667, 0.3881], ["Ga", 0.8333, 0.1667, 0.3881], ["N", 0.1667, 0.6667, 0.374], ["N", 0.3333, 1.0, 0.374], ["N", 0.1667, 0.1667, 0.374], ["N", 0.3333, 0.5, 0.374], ["N", 0.5, 0.8333, 0.374], ["N", 0.5, 0.3333, 0.374], ["N", 0.6667, 0.6667, 0.374], ["N", 0.8333, 1.0, 0.374], ["N", 0.6667, 0.1667, 0.374], ["N", 0.8333, 0.5, 0.374], ["N", 0.0, 0.8333, 0.374], ["N", 1.0, 0.3333, 0.374], ["H", 0.3333, 1.0, 0.3516], ["H", 0.1667, 0.1667, 0.3516], ["H", 0.3333, 0.5, 0.3516], ["H", 0.5, 0.8333, 0.3516], ["H", 0.6667, 0.6667, 0.3516], ["H", 0.6667, 0.1667, 0.3516], ["H", 0.8333, 0.5, 0.3516], ["H", 0.0, 0.8333, 0.3516], ["H", 1.0, 0.3333, 0.3516], ["Ga", 0.9936, 0.5009, 0.0003], ["Ga", 0.1671, 0.8363, 0.0028], ["Ga", 0.9878, 0.9839, 0.0014], ["Ga", 0.1591, 0.3321, 0.9994], ["Ga", 0.3362, 0.6714, 0.0006], ["Ga", 0.3346, 0.168, 0.0001], ["Ga", 0.4923, 0.5022, 0.9945], ["Ga", 0.6618, 0.8432, 0.9974], ["Ga", 0.4923, 0.9982, 0.9998], ["Ga", 0.6635, 0.335, 0.0019], ["Ga", 0.838, 0.6905, 0.0004], ["Ga", 0.8285, 0.1649, 0.0025], ["N", 0.1647, 0.665, 0.0133], ["N", 0.3329, 0.0048, 0.0156], ["N", 0.1602, 0.162, 0.0112], ["N", 0.3285, 0.4977, 0.0128], ["N", 0.4982, 0.8377, 0.0156], ["N", 0.4972, 0.3405, 0.0132], ["N", 0.6588, 0.6706, 0.0108], ["N", 0.8307, 0.9992, 0.0148], ["N", 0.6612, 0.1657, 0.0144], ["N", 0.8301, 0.5111, 0.0128], ["N", 0.0055, 0.834, 0.0188], ["N", 0.996, 0.3351, 0.0151], ["Ga", 0.1667, 0.6662, 0.0567], ["Ga", 0.3339, 0.0009, 0.0576], ["Ga", 0.1656, 0.1657, 0.056], ["Ga", 0.3334, 0.4997, 0.056], ["Ga", 0.5005, 0.8344, 0.0573], ["Ga", 0.4993, 0.3353, 0.0563], ["Ga", 0.6642, 0.6669, 0.0554], ["Ga", 0.8324, 0.999, 0.0572], ["Ga", 0.6651, 0.1655, 0.0572], ["Ga", 0.8335, 0.5026, 0.0565], ["Ga", 0.0007, 0.8332, 0.0595], ["Ga", 0.0001, 0.3338, 0.0574], ["N", 0.0, 0.5, 0.0711], ["N", 0.1667, 0.8333, 0.0711], ["N", 0.0, 0.0, 0.0711], ["N", 0.1667, 0.3333, 0.0711], ["N", 0.3333, 0.6667, 0.0711], ["N", 0.3333, 0.1667, 0.0711], ["N", 0.5, 0.5, 0.0711], ["N", 0.6667, 0.8333, 0.0711], ["N", 0.5, 0.0, 0.0711], ["N", 0.6667, 0.3333, 0.0711], ["N", 0.8333, 0.6667, 0.0711], ["N", 0.8333, 0.1667, 0.0711], ["Ga", 0.0, 0.5, 0.1141], ["Ga", 0.1667, 0.8333, 0.1141], ["Ga", 0.0, 0.0, 0.1141], ["Ga", 0.1667, 0.3333, 0.1141], ["Ga", 0.3333, 0.6667, 0.1141], ["Ga", 0.3333, 0.1667, 0.1141], ["Ga", 0.5, 0.5, 0.1141], ["Ga", 0.6667, 0.8333, 0.1141], ["Ga", 0.5, 0.0, 0.1141], ["Ga", 0.6667, 0.3333, 0.1141], ["Ga", 0.8333, 0.6667, 0.1141], ["Ga", 0.8333, 0.1667, 0.1141], ["N", 0.1667, 0.6667, 0.1281], ["N", 0.3333, 1.0, 0.1281], ["N", 0.1667, 0.1667, 0.1281], ["N", 0.3333, 0.5, 0.1281], ["N", 0.5, 0.8333, 0.1281], ["N", 0.5, 0.3333, 0.1281], ["N", 0.6667, 0.6667, 0.1281], ["N", 0.8333, 1.0, 0.1281], ["N", 0.6667, 0.1667, 0.1281], ["N", 0.8333, 0.5, 0.1281], ["N", 0.0, 0.8333, 0.1281], ["N", 1.0, 0.3333, 0.1281], ["Ga", 0.1667, 0.6667, 0.1711], ["Ga", 0.3333, 1.0, 0.1711], ["Ga", 0.1667, 0.1667, 0.1711], ["Ga", 0.3333, 0.5, 0.1711], ["Ga", 0.5, 0.8333, 0.1711], ["Ga", 0.5, 0.3333, 0.1711], ["Ga", 0.6667, 0.6667, 0.1711], ["Ga", 0.8333, 1.0, 0.1711], ["Ga", 0.6667, 0.1667, 0.1711], ["Ga", 0.8333, 0.5, 0.1711], ["Ga", 0.0, 0.8333, 0.1711], ["Ga", 1.0, 0.3333, 0.1711], ["N", 0.0, 0.5, 0.1852], ["N", 0.1667, 0.8333, 0.1852], ["N", 0.0, 0.0, 0.1852], ["N", 0.1667, 0.3333, 0.1852], ["N", 0.3333, 0.6667, 0.1852], ["N", 0.3333, 0.1667, 0.1852], ["N", 0.5, 0.5, 0.1852], ["N", 0.6667, 0.8333, 0.1852], ["N", 0.5, 0.0, 0.1852], ["N", 0.6667, 0.3333, 0.1852], ["N", 0.8333, 0.6667, 0.1852], ["N", 0.8333, 0.1667, 0.1852], ["Ga", 0.0, 0.5, 0.2282], ["Ga", 0.1667, 0.8333, 0.2282], ["Ga", 0.0, 0.0, 0.2282], ["Ga", 0.1667, 0.3333, 0.2282], ["Ga", 0.3333, 0.6667, 0.2282], ["Ga", 0.3333, 0.1667, 0.2282], ["Ga", 0.5, 0.5, 0.2282], ["Ga", 0.6667, 0.8333, 0.2282], ["Ga", 0.5, 0.0, 0.2282], ["Ga", 0.6667, 0.3333, 0.2282], ["Ga", 0.8333, 0.6667, 0.2282], ["Ga", 0.8333, 0.1667, 0.2282], ["N", 0.1667, 0.6667, 0.2422], ["N", 0.3333, 1.0, 0.2422], ["N", 0.1667, 0.1667, 0.2422], ["N", 0.3333, 0.5, 0.2422], ["N", 0.5, 0.8333, 0.2422], ["N", 0.5, 0.3333, 0.2422], ["N", 0.6667, 0.6667, 0.2422], ["N", 0.8333, 1.0, 0.2422], ["N", 0.6667, 0.1667, 0.2422], ["N", 0.8333, 0.5, 0.2422], ["N", 0.0, 0.8333, 0.2422], ["N", 1.0, 0.3333, 0.2422], ["H", 0.3333, 1.0, 0.2646], ["H", 0.1667, 0.1667, 0.2646], ["H", 0.3333, 0.5, 0.2646], ["H", 0.5, 0.8333, 0.2646], ["H", 0.6667, 0.6667, 0.2646], ["H", 0.6667, 0.1667, 0.2646], ["H", 0.8333, 0.5, 0.2646], ["H", 0.0, 0.8333, 0.2646], ["H", 1.0, 0.3333, 0.2646], ["O", 0.1094, 0.0495, 0.7327], ["O", 0.2769, 0.6858, 0.8762], ["Be", 0.0356, 0.2639, 0.6673], ["Be", 0.7039, 0.0213, 0.7706], ["Be", 0.0735, 0.3709, 0.7209], ["Be", 0.8338, 0.1005, 0.8821], ["O", 0.4125, 0.1807, 0.7416], ["O", 0.3992, 0.1851, 0.8592], ["O", 0.5632, 0.4022, 0.7012], ["O", 0.2589, 0.2264, 0.7017], ["Be", 0.2312, 0.6132, 0.6826], ["Be", 0.2367, 0.3346, 0.8348], ["O", 0.9114, 0.9177, 0.6551], ["Be", 0.4768, 0.6251, 0.6688], ["O", 0.5639, 0.1509, 0.7037], ["O", 0.7036, 0.3371, 0.7458], ["Be", 0.762, 0.0437, 0.9446], ["O", 0.8719, 0.5327, 0.6946], ["O", 0.9951, 0.078, 0.7842], ["Be", 0.1912, 0.5992, 0.9042], ["Be", 0.496, 0.8322, 0.7464], ["Si", 0.6028, 0.6566, 0.8734], ["O", 0.37, 0.1843, 0.9594], ["Be", 0.4058, 0.4657, 0.7976], ["Be", 0.8629, 0.103, 0.6855], ["Be", 0.5003, 0.3721, 0.6694], ["O", 0.2572, 0.5234, 0.9201], ["O", 0.9701, 0.468, 0.6542], ["Be", 0.6972, 0.9894, 0.8244], ["O", 0.1574, 0.8559, 0.9632], ["O", 0.1335, 0.0324, 0.8788], ["Si", 0.4498, 0.9937, 0.7172], ["Be", 0.5007, 0.011, 0.7862], ["O", 0.315, 0.6892, 0.8197], ["Be", 0.0062, 0.8551, 0.6636], ["O", 0.9398, 0.3795, 0.7255], ["Be", 0.07, 0.0091, 0.7671], ["O", 0.9961, 0.2003, 0.8791], ["O", 0.6411, 0.0436, 0.7995], ["O", 0.7621, 0.0437, 0.9115], ["O", 0.2862, 0.3018, 0.9188], ["O", 0.01, 0.8177, 0.6983], ["O", 0.011, 0.2096, 0.6991], ["Be", 0.4341, 0.2717, 0.83], ["Be", 0.805, 0.4311, 0.9482], ["O", 0.3383, 0.6284, 0.6583], ["O", 0.2941, 0.9704, 0.7081], ["O", 0.2809, 0.9568, 0.9123], ["O", 0.7206, 0.6673, 0.8491], ["Be", 0.6415, 0.893, 0.9054], ["Be", 0.7691, 0.34, 0.8688], ["Be", 0.6562, 0.5935, 0.7775], ["O", 0.6341, 0.8631, 0.762], ["O", 0.9637, 0.6618, 0.852], ["O", 0.4881, 0.8498, 0.9128], ["Be", 0.3017, 0.9354, 0.9461], ["Be", 0.1226, 0.1904, 0.7187], ["O", 0.564, 0.0193, 0.6563], ["O", 0.636, 0.2017, 0.8764], ["Be", 0.208, 0.3735, 0.9303], ["O", 0.1739, 0.3034, 0.6535], ["O", 0.26, 0.4708, 0.7911], ["O", 0.5056, 0.5044, 0.6556], ["O", 0.5669, 0.5338, 0.8975], ["O", 0.6804, 0.3123, 0.6565], ["O", 0.208, 0.512, 0.7092], ["Be", 0.2539, 0.1783, 0.9387], ["Be", 0.8264, 0.4143, 0.6699], ["O", 0.3848, 0.7026, 0.9619], ["Be", 0.2222, 0.9205, 0.801], ["O", 0.9456, 0.4459, 0.9608], ["O", 0.5316, 0.314, 0.9136], ["O", 0.388, 0.3816, 0.827], ["O", 0.4758, 0.2258, 0.801], ["Be", 0.0311, 0.3405, 0.8636], ["Si", 0.6046, 0.5621, 0.7122], ["O", 0.8831, 0.1851, 0.6557], ["Be", 0.5139, 0.2293, 0.8831], ["O", 0.7912, 0.6011, 0.7897], ["O", 0.2174, 0.0478, 0.7832], ["Be", 0.0818, 0.1346, 0.8677], ["Be", 0.2748, 0.1085, 0.7191], ["O", 0.7367, 0.6902, 0.6943], ["Be", 0.489, 0.8571, 0.948], ["O", 0.3653, 0.6837, 0.7544], ["Be", 0.967, 0.1716, 0.7638], ["O", 0.9284, 0.3959, 0.8626], ["Be", 0.4509, 0.4154, 0.9199], ["O", 0.6092, 0.785, 0.6578], ["O", 0.0491, 0.5921, 0.9024], ["Be", 0.0264, 0.0479, 0.8158], ["Be", 0.9741, 0.3217, 0.957], ["Si", 0.9476, 0.7045, 0.7756], ["O", 0.9183, 0.6839, 0.6535], ["O", 0.9314, 0.5898, 0.7508], ["O", 0.7455, 0.9629, 0.6927], ["Be", 0.9541, 0.6424, 0.9158], ["O", 0.8039, 0.5326, 0.9258], ["Si", 0.133, 0.9523, 0.9084], ["Be", 0.759, 0.844, 0.6759], ["Be", 0.3485, 0.5949, 0.7262], ["O", 0.8504, 0.1753, 0.9623], ["O", 0.4786, 0.5982, 0.7079], ["O", 0.8998, 0.8405, 0.9705], ["Be", 0.8666, 0.6727, 0.6884], ["Be", 0.5675, 0.2774, 0.7248], ["O", 0.1906, 0.4367, 0.8513], ["O", 0.6607, 0.3224, 0.9615], ["Si", 0.3664, 0.1957, 0.7751], ["Be", 0.8006, 0.813, 0.8322], ["Be", 0.7592, 0.4896, 0.7559], ["Be", 0.5924, 0.9113, 0.6788], ["O", 0.9992, 0.8009, 0.9168], ["Be", 0.0438, 0.8042, 0.8338], ["O", 0.4419, 0.9657, 0.9604], ["Be", 0.6003, 0.1602, 0.6705], ["O", 0.7395, 0.06, 0.8544], ["O", 0.7318, 0.4569, 0.8715], ["O", 0.1638, 0.9137, 0.654], ["O", 0.6826, 0.8053, 0.8882], ["O", 0.9622, 0.8392, 0.7578], ["O", 0.9606, 0.8941, 0.8287], ["O", 0.1277, 0.1754, 0.8355], ["O", 0.4582, 0.9333, 0.8581], ["O", 0.3634, 0.9271, 0.8003], ["O", 0.4766, 0.8692, 0.7051], ["O", 0.3473, 0.3315, 0.7712], ["Be", 0.1814, 0.8529, 0.6857], ["Be", 0.4046, 0.8379, 0.8853], ["Be", 0.6179, 0.777, 0.7901], ["Be", 0.99, 0.5573, 0.87], ["O", 0.2117, 0.9127, 0.8393], ["Be", 0.0256, 0.8701, 0.9509], ["O", 0.1198, 0.3314, 0.9591], ["Be", 0.9346, 0.5118, 0.7232], ["O", 0.0746, 0.7668, 0.7983], ["Be", 0.6046, 0.0645, 0.8623], ["Be", 0.5209, 0.2576, 0.9452], ["O", 0.709, 0.8603, 0.8166], ["Be", 0.2248, 0.3575, 0.7688], ["Be", 0.2592, 0.0471, 0.8575], ["Be", 0.0081, 0.6111, 0.6691], ["O", 0.4893, 0.9825, 0.7512], ["Be", 0.8109, 0.2792, 0.7439], ["Be", 0.8048, 0.5925, 0.8541], ["O", 0.8238, 0.156, 0.7568], ["Si", 0.3111, 0.6069, 0.8495], ["O", 0.4617, 0.6254, 0.8565], ["Be", 0.0149, 0.8926, 0.7263], ["O", 0.1054, 0.2861, 0.7468], ["O", 0.3814, 0.2326, 0.655], ["O", 0.4555, 0.5013, 0.953], ["O", 0.1574, 0.7006, 0.6811], ["Be", 0.6736, 0.4701, 0.9029], ["Be", 0.2631, 0.2502, 0.6696], ["O", 0.5441, 0.6127, 0.7907], ["Be", 0.3476, 0.8799, 0.8324], ["O", 0.6588, 0.5544, 0.7451], ["Be", 0.3795, 0.5865, 0.9434], ["Be", 0.3103, 0.6277, 0.787], ["O", 0.6501, 0.9075, 0.9603], ["O", 0.1136, 0.0371, 0.9363]]}, "definitions": "The barrier for holes is the channel's valence edge less the insulator's, and that for electrons is the insulator's conduction edge less the channel's. By our own rule, the glass's valence edge passes over one filled level for every 20 anions, which in oxides usually puts it 0.2 to 0.7 eV under the highest, and with nitrogen can put it further. Its conduction edge passes over up to as many empty levels that are spread over fewer than ten atoms.", "run_times": ["r²SCAN and HSE06 on the channel's crystal (4 atoms): 11 s on 16 vCPUs (Intel Xeon).", "melt, quench and vibrations of the glass with PET-MAD, 6 runs (145 atoms): 2,583 to 5,007 s each on 4 vCPUs (AMD EPYC).", "r²SCAN relaxation of the glass in the DFT code, 6 runs (145 atoms): 66 to 202 s each on 16 vCPUs (AMD EPYC).", "levels of the glass in the DFT code, once with HSE06 and twice with dielectric-dependent PBE0, 6 runs (145 atoms): 202 to 421 s each on 16 vCPUs (AMD EPYC, Intel Xeon).", "melt and quench of the insulator on the channel with PET-MAD, 10 runs (330 atoms): 1,390 to 1,966 s each on 16 vCPUs (AMD EPYC).", "r²SCAN relaxation of the stack in the DFT code, 10 runs (420 atoms): 330 to 718 s each on 16 vCPUs (AMD EPYC, Intel Xeon)."]}